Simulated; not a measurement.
{"formula": "Ca2MgN2", "space_group": "P2_1/c", "property": "phonon spectrum", "method": {"name": "harmonic phonons by finite displacements in r²SCAN", "program": "The DFT code for the forces and phonopy 4.13 for the interpolation, with our own scripts for the force constants and sums", "known_error": "In our tests of r²SCAN on insulators without moments, the highest optical frequency at Γ, without any longitudinal shift, was typically 1.3% from the measured one (91 crystals) and the entropy at 298 K 1.2% (62), with nine in ten within about 6 and 4%, but one soft polar mode was 30% too low."}, "notes": ["The force constants are from frozen waves at 8 distinct wavevectors, on a superlattice that is at least 12 Å across.", "The LO–TO splitting is from Born charges and ε∞ found by perturbation theory with r²SCAN.", "The optical frequencies at Γ are without the shift of the longitudinal modes.", "The sums over the modes are given whether or not the crystal survives to each temperature, and leave out anharmonicity and thermal expansion.", "An instability between the calculated wavevectors could be missed, as could a weak one to a uniform strain.", "The Debye temperature is that of a Debye spectrum with the same mean frequency, and can lie far from the usual one, which rests on the sound waves.", "The dispersion's lines are in the reciprocal axes of the conventional cell, and run from Γ up to the wave that doubles the primitive cell. A point with * is interpolated, which is least sure for the lowest branches, and can make a real mode imaginary. At ζ = 0 the longitudinal modes have their shift for that direction.", "Wavevectors q are in the reciprocal axes of the conventional cell.", "The remaining notes are on the crystal's structure and ground state.", "The gap in r²SCAN is typically 20 to 30% too narrow, by our tests."], "values": {"has_imaginary_modes": false, "highest_frequency_cm-1": 597, "optical_frequencies_at_gamma_cm-1": [107, 116, 129, 132, 161, 162, 165, 173, 186, 199, 206, 207, 209, 215, 219, 233, 240, 251, 255, 259, 272, 282, 290, 293, 297, 312, 316, 325, 326, 329, 335, 347, 352, 354, 360, 364, 369, 370, 375, 377, 390, 391, 394, 404, 420, 423, 440, 442, 451, 463, 463, 472, 509, 513, 523, 526, 533], "highest_longitudinal_frequency_at_gamma_cm-1": 597, "frequencies_at_zone_boundary_cm-1": {"q = (0, 1/2, 0)": [57, 57, 112, 112, 133, 133, 144, 144, 159, 159, 163, 163, 182, 182, 204, 204, 227, 227, 236, 236, 255, 255, 278, 278, 288, 288, 302, 302, 313, 313, 319, 319, 329, 329, 350, 350, 354, 354, 368, 368, 371, 371, 381, 381, 404, 404, 434, 434, 441, 441, 448, 448, 470, 470, 494, 494, 519, 519, 573, 573], "q = (1/2, 0, 0)": [68, 92, 116, 120, 134, 141, 145, 154, 162, 165, 167, 182, 189, 191, 193, 200, 201, 209, 211, 230, 232, 242, 255, 269, 276, 280, 291, 307, 318, 325, 326, 326, 330, 330, 350, 352, 358, 366, 370, 371, 373, 379, 387, 390, 398, 400, 407, 421, 441, 452, 453, 454, 485, 488, 507, 513, 517, 522, 535, 550], "q = (1/2, 1/2, 0)": [91, 91, 109, 109, 121, 121, 154, 154, 171, 171, 181, 181, 189, 189, 200, 200, 222, 222, 233, 233, 234, 234, 250, 250, 267, 267, 291, 291, 319, 319, 327, 327, 332, 332, 347, 347, 361, 361, 371, 371, 384, 384, 395, 395, 405, 405, 412, 412, 444, 444, 459, 459, 469, 469, 514, 514, 531, 531, 545, 545], "q = (0, 0, 1/2)": [94, 94, 119, 119, 136, 136, 144, 144, 158, 158, 179, 179, 184, 184, 199, 199, 209, 209, 213, 213, 249, 249, 259, 259, 295, 295, 298, 298, 316, 316, 319, 319, 326, 326, 352, 352, 363, 363, 368, 368, 376, 376, 387, 387, 393, 393, 400, 400, 432, 432, 454, 454, 475, 475, 508, 508, 531, 531, 571, 571], "q = (0, 1/2, 1/2)": [96, 96, 105, 105, 133, 133, 154, 154, 157, 157, 174, 174, 190, 190, 201, 201, 226, 226, 233, 233, 249, 249, 252, 252, 273, 273, 306, 306, 308, 308, 310, 310, 326, 326, 343, 343, 361, 361, 371, 371, 385, 385, 391, 391, 406, 406, 408, 408, 439, 439, 452, 452, 467, 467, 485, 485, 559, 559, 560, 560], "q = (1/2, 0, 1/2)": [97, 97, 108, 108, 123, 123, 129, 129, 145, 145, 182, 182, 186, 186, 199, 199, 213, 213, 224, 224, 240, 240, 269, 269, 285, 285, 291, 291, 313, 313, 321, 321, 332, 332, 342, 342, 355, 355, 360, 360, 375, 375, 392, 392, 408, 408, 416, 416, 440, 440, 441, 441, 490, 490, 514, 514, 534, 534, 550, 550], "q = (1/2, 1/2, 1/2)": [101, 101, 109, 109, 129, 129, 140, 140, 152, 152, 164, 164, 178, 178, 204, 204, 207, 207, 222, 222, 249, 249, 264, 264, 293, 293, 304, 304, 307, 307, 323, 323, 328, 328, 344, 344, 352, 352, 373, 373, 374, 374, 385, 385, 404, 404, 410, 410, 439, 439, 441, 441, 492, 492, 518, 518, 541, 541, 544, 544]}, "dispersion_cm-1": {"(ζ, 0, 0)": {"ζ = 0": [0, 0, 0, 107, 115, 129, 133, 161, 162, 165, 173, 186, 199, 206, 207, 209, 215, 219, 233, 240, 252, 255, 259, 272, 282, 293, 297, 312, 315, 316, 325, 326, 335, 344, 347, 352, 354, 364, 364, 369, 373, 375, 377, 391, 394, 404, 418, 420, 440, 442, 451, 462, 463, 463, 509, 513, 523, 526, 526, 559], "ζ = 1/4*": [43, 58, 85, 115, 121, 137, 140, 159, 162, 170, 170, 178, 184, 193, 194, 203, 212, 223, 226, 237, 244, 254, 266, 268, 277, 281, 288, 311, 315, 324, 325, 327, 334, 338, 350, 355, 356, 360, 366, 370, 373, 374, 380, 394, 396, 406, 411, 419, 439, 449, 453, 457, 474, 476, 512, 514, 520, 524, 527, 556], "ζ = 1/2": [68, 92, 116, 120, 134, 141, 145, 154, 162, 165, 167, 182, 189, 191, 193, 200, 201, 209, 211, 230, 232, 242, 255, 269, 276, 280, 291, 307, 318, 325, 326, 326, 330, 330, 350, 352, 358, 366, 370, 371, 373, 379, 387, 390, 398, 400, 407, 421, 441, 452, 453, 454, 485, 488, 507, 513, 517, 522, 535, 550]}, "(0, ζ, 0)": {"ζ = 0": [0, 0, 0, 107, 117, 129, 132, 161, 164, 165, 173, 187, 199, 206, 209, 209, 215, 219, 233, 245, 251, 255, 260, 272, 282, 290, 293, 297, 312, 316, 326, 329, 330, 336, 347, 352, 355, 360, 364, 369, 370, 375, 383, 390, 394, 404, 420, 423, 428, 440, 451, 454, 463, 472, 509, 513, 523, 526, 533, 587], "ζ = 1/4*": [29, 59, 69, 93, 129, 131, 142, 151, 157, 160, 177, 183, 189, 196, 208, 208, 215, 223, 235, 238, 242, 262, 271, 282, 284, 288, 297, 299, 310, 315, 321, 327, 329, 333, 350, 351, 352, 359, 366, 369, 369, 374, 380, 386, 399, 405, 426, 430, 430, 443, 444, 455, 467, 479, 493, 506, 518, 523, 554, 583], "ζ = 1/2": [57, 57, 112, 112, 133, 133, 144, 144, 159, 159, 163, 163, 182, 182, 204, 204, 227, 227, 236, 236, 255, 255, 278, 278, 288, 288, 302, 302, 313, 313, 319, 319, 329, 329, 350, 350, 354, 354, 368, 368, 371, 371, 381, 381, 404, 404, 434, 434, 441, 441, 448, 448, 470, 470, 494, 494, 519, 519, 573, 573]}, "(0, 0, ζ)": {"ζ = 0": [0, 0, 0, 107, 115, 129, 133, 161, 162, 165, 173, 186, 199, 206, 207, 210, 215, 219, 233, 240, 255, 257, 259, 272, 282, 291, 297, 304, 312, 316, 325, 326, 332, 335, 347, 352, 354, 361, 364, 369, 375, 375, 377, 391, 394, 395, 404, 420, 440, 442, 451, 457, 463, 463, 509, 513, 523, 526, 528, 594], "ζ = 1/4*": [54, 65, 90, 110, 131, 132, 139, 154, 157, 167, 171, 177, 185, 190, 204, 207, 211, 214, 228, 233, 253, 253, 265, 269, 283, 294, 294, 304, 312, 316, 318, 325, 328, 334, 349, 351, 360, 361, 365, 371, 372, 378, 380, 390, 394, 398, 403, 411, 431, 433, 445, 459, 470, 484, 502, 506, 528, 530, 547, 588], "ζ = 1/2": [94, 94, 119, 119, 136, 136, 144, 144, 158, 158, 179, 179, 184, 184, 199, 199, 209, 209, 213, 213, 249, 249, 259, 259, 295, 295, 298, 298, 316, 316, 319, 319, 326, 326, 352, 352, 363, 363, 368, 368, 376, 376, 387, 387, 393, 393, 400, 400, 432, 432, 454, 454, 475, 475, 508, 508, 531, 531, 571, 571]}}, "density_of_states": {"bin_width_cm-1": 40, "percent_of_modes": [0, 1, 5, 9, 9, 9, 7, 10, 11, 13, 7, 6, 5, 5, 1]}, "mean_frequency_cm-1": 310, "mean_frequency_by_element_cm-1": {"Ca": 219, "Mg": 316, "N": 398}, "debye_temperature_of_the_mean_frequency_K": 595, "widest_gap_cm-1": 0, "zero_point_energy_meV_per_atom": 57.7, "vibrational_free_energy_meV_per_atom": {"50 K": 58, "100 K": 56, "200 K": 48, "298 K": 31, "600 K": -58, "1000 K": -234}, "vibrational_entropy_J_per_K_mol_atoms": {"50 K": 0.8, "100 K": 4.1, "200 K": 12.6, "298 K": 20.0, "600 K": 35.7, "1000 K": 48.0}, "isochoric_heat_capacity_J_per_K_mol_atoms": {"50 K": 2.2, "100 K": 7.9, "200 K": 16.6, "298 K": 20.4, "600 K": 23.7, "1000 K": 24.5}, "isochoric_specific_heat_at_298_K_J_per_g_K": 0.77, "mean_on_site_force_constant_N_per_m": {"Ca": 132, "Mg": 161, "N": 140}, "rms_displacement_along_one_axis_at_298_K_Å": {"Ca": 0.086, "Mg": 0.083, "N": 0.085}, "rms_displacement_along_one_axis_at_0_K_Å": {"Ca": 0.048, "Mg": 0.052, "N": 0.059}, "rms_displacement_by_axis_at_298_K_Å": {"Ca": {"a": 0.089, "b": 0.083, "c": 0.088}, "Mg": {"a": 0.085, "b": 0.084, "c": 0.082}, "N": {"a": 0.09, "b": 0.081, "c": 0.084}}}, "structure": {"cell": {"a": 6.273, "b": 8.143, "c": 6.187, "beta": 97.3}, "sites": [["Ca", "4e", 0.0682, 0.1326, 0.1973], ["Ca", "4e", 0.3343, 0.6326, 0.9464], ["Mg", "4e", 0.3732, 0.1132, 0.8865], ["N", "4e", 0.2715, 0.5938, 0.558], ["N", "4e", 0.2793, 0.1577, 0.5504]], "relaxed_in": "r²SCAN", "starting_structure": "a calculated one from the Materials Project"}, "ground_state": {"method": "r²SCAN", "program": "dft", "energy_above_hull_meV_per_atom": 61, "magnetic_order": "none"}, "notes_on_the_results": {"notes": ["The zone's boundary is listed only where a wave doubles the cell. The softest mode there has 66% of its kinetic energy on Ca, 17% on N and 17% on Mg. Ca moves furthest.", "The spectrum has no gap wider than 6 cm⁻¹."]}, "run_times": {"this_property": ["r²SCAN single point, 139 runs: from 9 s (20 atoms, 96 k-points) to 94 s (40 atoms, 48 k-points) on 16 vCPUs, summing to 68 min.", "r²SCAN DFPT permittivity and Born charges with their ground state (20 atoms, 60 k-points, further k-points of its own for the field's response): 42 s on 16 vCPUs (AMD EPYC).", "phonopy, phonon spectrum and thermal properties from given force constants (20 atoms): 6 s on 4 vCPUs (AMD EPYC).", "phonopy, phonon density of states from given force constants (20 atoms): 3 s on 4 vCPUs (AMD EPYC).", "phonopy, phonon dispersion from given force constants (20 atoms): 2 s on 4 vCPUs (AMD EPYC).", "Together these used 18 vCPU-hours."]}}